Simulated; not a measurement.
{"formula": "Ti2RhIr5", "space_group": "Pbam", "property": "relaxed structure and formation energy", "method": {"name": "r²SCAN", "program": "dft", "known_error": "On alloys and other crystals with few anions or none in our tests, it missed measured formation enthalpies by 0.05 eV per atom and volumes by 1.5% on average. Its competing phases and elements may have used any of our builds. Put on one zero, their energies agreed within 0.13 meV per atom in nine of ten, but about one magnetic run in fifty ended in another state."}, "notes": ["A learned potential took the relaxation's first steps, and DFT finished it. No distortion of lower symmetry was looked for, except any that an order of spins or orbitals brings, so the crystal may be unstable against one.", "The values with spin–orbit coupling rest on a further run, with no atom moved. All the others leave it out.", "The hull is built from a list of measured and predicted phases of these elements, in the same method. Most of those were relaxed by a learned potential and then loosely by DFT, which in a few left the potential's cell as it was.", "In our tests the cohesive energies of 22 transition metals missed by 0.4 eV per atom on average, and a compound carries its elements' errors in proportion.", "The states at the Fermi level are averaged over about 0.1 eV.", "A label such as Ir1 counts that element's sites, in the structure's order.", "The formation energy is relative to ω-Ti (lower in r²SCAN than its usual form), fcc Rh and fcc Ir.", "Our list of phases has no other structure of this formula, so none was compared."], "structure": {"cell": {"a": 5.439, "b": 10.879, "c": 3.846}, "sites": [["Ti", "4g", 0.2497, 0.125, 0], ["Rh", "2b", 0, 0, 0.5], ["Ir", "2d", 0, 0.5, 0.5], ["Ir", "4g", 0.2498, 0.3747, 0], ["Ir", "4h", 0.0017, 0.7493, 0.5]], "relaxed_in": "r²SCAN", "before_relaxation": {"source": "a calculated one from the Alexandria database", "space_group": "Pbam", "cell": {"a": 5.479, "b": 10.959, "c": 3.87}, "sites": [["Ti", "4g", 0.2497, 0.1251, 0], ["Rh", "2b", 0, 0, 0.5], ["Ir", "2d", 0, 0.5, 0.5], ["Ir", "4g", 0.2489, 0.3744, 0], ["Ir", "4h", 0.0022, 0.7491, 0.5]]}}, "values": {"formation_energy_eV_per_atom": -0.766, "energy_above_hull_meV_per_atom": 0, "cohesive_energy_eV_per_atom": 7.07, "band_gap_eV": 0.0, "states_at_fermi_level_per_eV_per_atom": 0.72, "unenhanced_sommerfeld_coefficient_mJ_per_K2_per_mol_of_atoms": 1.69, "density_g_per_cm3": 16.92, "volume_Å3_per_atom": 14.22, "magnetic_order": "none", "formation_energy_with_spin_orbit_eV_per_atom": -0.764, "band_gap_with_spin_orbit_eV": 0.0, "states_at_fermi_level_with_spin_orbit_per_eV_per_atom": 0.7, "dimensions_of_bonding": 3, "is_polar": false, "nearest_neighbours_Å": {"Ir–Ir": 2.71, "Ti–Ir": 2.71, "Ti–Rh": 2.72}, "neighbours": {"Ti": "10 Ir (2 at 2.71, 6 at 2.72 and 2 at 2.73 Å) and 2 Rh at 2.72 Å [cuboctahedron]", "Rh": "4 Ti at 2.72 Å and 8 Ir (6 at 2.72 and 2 at 2.73 Å) [cuboctahedron]", "Ir1": "6 Ir (2 at 2.71 and 4 at 2.72 Å), 2 Rh at 2.72 Å and 4 Ti at 2.72 Å [cuboctahedron]", "Ir2": "4 Ti at 2.72 Å, 6 Ir at 2.72 Å and 2 Rh at 2.72 Å [cuboctahedron]", "Ir3": "4 Ti (2 at 2.71 and 2 at 2.73 Å), 7 Ir (1 at 2.71 and 6 at 2.72 Å) and 1 Rh at 2.73 Å [cuboctahedron]"}, "shortest_distances_of_other_pairs_Å": {"Ti–Ti": 3.84, "Rh–Rh": 3.85}, "lowest_mixture_of_other_formulas": [{"formula": "TiIr3", "space_group": "Pm-3m", "share_of_atoms": 0.5, "formation_energy_eV_per_atom": -0.782, "structure_is_from": "the Materials Project"}, {"formula": "TiRhIr2", "space_group": "P4/mmm", "share_of_atoms": 0.5, "formation_energy_eV_per_atom": -0.749, "structure_is_from": "OQMD"}], "energy_above_that_mixture_meV_per_atom": 0}, "notes_on_the_results": {"notes": ["The relaxed crystal is itself among the listed phases, one from Alexandria.", "No lower state came from starting with parallel or opposed spins."]}, "run_times": {"relaxation_and_ground_state": ["The learned potential PET-MAD, first guess at the structure, which DFT may not use (16 atoms): 13 s on 4 vCPUs (AMD EPYC).", "r²SCAN single point, 2 runs (16 atoms): 19 s (140 k-points, light settings) and 24 s (48 k-points, spin-polarised) on 4 vCPUs (AMD EPYC).", "r²SCAN single point, 11 runs (16 atoms): from 11 s to 23 s (both of those: 140 k-points, spin-polarised, light settings) on 16 vCPUs, summing to 2.6 min.", "r²SCAN relaxation (16 atoms, 180 k-points, 5 steps): 16 s on 16 vCPUs (AMD EPYC).", "r²SCAN single point with band energies (16 atoms, 210 k-points, bands at 195 k-points): 22 s on 16 vCPUs (AMD EPYC).", "r²SCAN single point with density of states (16 atoms, 108 k-points, 864-point k-mesh for the density of states): 20 s on 16 vCPUs (AMD EPYC).", "r²SCAN+SOC single point with density of states (16 atoms, 108 k-points, 864-point k-mesh for the density of states): 59 s on 16 vCPUs (AMD EPYC).", "Together these used 77 vCPU-minutes."]}}